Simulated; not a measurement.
{"formula": "Sr8Ni", "space_group": "Fm-3m", "property": "relaxed structure and formation energy", "method": {"name": "r²SCAN", "program": "dft", "known_error": "On magnetic metals in our tests, it missed measured formation enthalpies by 0.08 eV per atom and volumes by 2% on average. Its competing phases and elements may have used any of our builds. Put on one zero, their energies agreed within 0.13 meV per atom in nine of ten, but about one magnetic run in fifty ended in another state."}, "notes": ["A learned potential took the relaxation's first steps, and DFT finished it. No distortion of lower symmetry was looked for, except any that an order of spins or orbitals brings, so the crystal may be unstable against one.", "The hull is built from a list of measured and predicted phases of these elements, in the same method. Most of those were relaxed by a learned potential and then loosely by DFT, which in a few left the potential's cell as it was.", "In our tests the cohesive energies of 22 transition metals missed by 0.4 eV per atom on average, and a compound carries its elements' errors in proportion.", "The states at the Fermi level are averaged over about 0.1 eV.", "A label such as Sr1 counts that element's sites, in the structure's order.", "Our list of phases has no other structure of this formula, so none was compared.", "r²SCAN can give a metal moments that are too large, or that the real one lacks, and can choose the wrong order."], "caution": "Some of these results are doubtful; see the notes after them.", "values": {"formation_energy_eV_per_atom": 0.003, "energy_above_hull_meV_per_atom": 12, "cohesive_energy_eV_per_atom": 2.11, "band_gap_eV": 0.0, "states_at_fermi_level_per_eV_per_atom": 0.63, "unenhanced_sommerfeld_coefficient_mJ_per_K2_per_mol_of_atoms": 1.49, "density_g_per_cm3": 2.8, "volume_Å3_per_atom": 50.07, "magnetic_order": "ferromagnetic", "kind_of_order_is_decided_in_this_method": false, "net_moment_μB_per_formula_unit": 1.02, "dimensions_of_bonding": 3, "is_polar": false, "nearest_neighbours_Å": {"Sr–Ni": 2.96, "Sr–Sr": 4.18}, "neighbours": {"Sr1": "12 Sr at 4.30 Å [cuboctahedron]", "Sr2": "1 Ni at 2.96 Å and 12 Sr (4 at 4.18, 4 at 4.30 and 4 at 4.42 Å)", "Ni": "6 Sr at 2.96 Å [octahedron]"}, "lowest_mixture_of_other_formulas": [{"formula": "Sr", "share_of_atoms": 0.815}, {"formula": "Sr2Ni3", "space_group": "P-3m1", "share_of_atoms": 0.185, "formation_energy_eV_per_atom": -0.048, "structure_is_from": "OQMD"}], "energy_above_that_mixture_meV_per_atom": 12}, "structure": {"cell": {"a": 12.17}, "sites": [["Sr", "8c", 0.25, 0.25, 0.25], ["Sr", "24e", 0.2431, 0, 0], ["Ni", "4a", 0, 0, 0]], "relaxed_in": "r²SCAN", "before_relaxation": {"source": "a guess, made by putting other elements into another crystal's structure, and relaxing or resizing it with learned potentials", "space_group": "Fm-3m", "cell": {"a": 12.145}, "sites": [["Sr", "8c", 0.25, 0.25, 0.25], ["Sr", "24e", 0.243, 0, 0], ["Ni", "4a", 0, 0, 0]]}}, "notes_on_the_results": {"notes": ["The formation energy is relative to fcc Sr (ferromagnetic in r²SCAN, unlike the real metal; the moments lower that metal by about 8 meV per Sr atom) and ferromagnetic fcc Ni.", "The relaxed crystal is itself among the listed phases, one built by analogy with a form of Ba₂Sr₆Ni.", "The magnetic order is undecided, since a rougher run with opposed spins, which are slight within the atomic spheres, ended near or below parallel spins and wasn't followed up."]}, "run_times": {"relaxation_and_ground_state": ["The learned potential PET-OMat, first guess at the structure, which DFT may not use (9 atoms): 8 s on 4 vCPUs (Intel Xeon).", "r²SCAN single point, 5 runs (9 atoms): from 7 s (5×5×5 k-mesh, light settings) to 38 s (256 k-points, spin-polarised, light settings) on 4 vCPUs (AMD EPYC), summing to 1.8 min.", "r²SCAN single point, 3 runs (64 k-points, spin-polarised, light settings): from 15 s (18 atoms) to 3.4 min (36 atoms) on 16 vCPUs (AMD EPYC), summing to 4.1 min.", "r²SCAN relaxation, 3 runs (9 atoms): from 9 s (6×6×6 k-mesh, 4 steps) to 26 s (5×5×5 k-mesh, spin-polarised, 5 steps) on 16 vCPUs (AMD EPYC), summing to 58 s.", "r²SCAN single point with band energies (9 atoms, 6×6×6 k-mesh, bands at 29 k-points, spin-polarised): 25 s on 16 vCPUs (AMD EPYC).", "Together these used 96 vCPU-minutes."]}}